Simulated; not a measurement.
{"material": "amorphous SiO₂/largely crystalline HfO₂ with an oxide layer of 75% U and 25% Be", "family": "dipole layers between amorphous silica and largely crystalline hafnia", "design": {"dopant": "Be", "codopant": "U", "share": 75}, "added_cations_1e14_per_cm2": {"Be": 1.81, "U": 5.44}, "method": "Learned potentials made this structure. NEP89 quenched the two films, and PET-MAD relaxed them, and then, with every mass set to 25 u, melted the middle of the stack at 5000 K, held it at 3200 K for 4.5 ps, cooled it to 1400 K in 9 ps and then to 100 K, and relaxed it. r²SCAN at 500 eV (PAW, Γ point, dipole correction) then relaxed it for up to 12 steps, towards 0.12 eV/Å. Atoms tagged 0 stayed where the potentials put them, and those tagged 2 moved as one body. The undoped stacks' and crystalline oxides' values were calculated beforehand in the DFT code, with the same PAW files. A threshold shift is the vacuum step of a blank, which is the same stack with a layer of HfO₂, less this stack's.", "check_against_measurements": "This method missed its check: for six elements, differences between mean shifts were 0.32 V off, where 0.25 was allowed and predicting no change gives 0.44. That supports a large change's direction, and not its size. The other quantities are unchecked. No measured shift was compared for Be. No measured shift was compared for U.", "limits": "There is no silicon channel, gate metal or fixed charge, and the layer was put at the interface by hand. The potentials have no explicit long-range electrostatics. PET-MAD's energies favour large dipoles more than r²SCAN's do, so it probably exaggerates differences between layers. The slab's free faces can set its gap. The melt's height is fixed by an assumed volume for each oxide, which the added thickness mostly repeats.", "note": "This is one small glass. Its step scatters from glass to glass by 0.6 to 1.2 V, depending on the layer, so only the mean of many is a prediction. A state's shares are as the DFT code divides it among the atoms, and another division would give other shares.", "zero_of_the_shifts": "The blank only adds HfO₂ to HfO₂, which should shift nothing, yet its vacuum step lies 0.26 ± 0.05 V from that of the stack with no layer, for an unknown cause. So the zero of these shifts is unsure by about that much, and those from the blank were mostly more negative than the measured ones. This layer's mean shift is negative from the blank and positive from the stack with no layer, so the calculation doesn't show which way it moves a threshold.", "threshold_shift_of_all_cells_V": {"mean": -0.044, "standard_error": 0.062, "cells": 123, "mean_from_the_stack_with_no_layer": 0.228}, "r2SCAN": {"vacuum_step_hafnia_less_silica_eV": -0.537, "slab_gap_eV": 0.849, "highest_filled_state_shares": {"Si": 0.0, "O": 0.95, "Hf": 0.04, "U": 0.0, "Be": 0.0}, "lowest_empty_state_shares": {"Si": 0.0, "O": 0.08, "Hf": 0.0, "U": 0.92, "Be": 0.0}, "threshold_shift_V": -1.068, "largest_force_left_eV_per_angstrom": 0.078, "dopants": {"Be": {"effective_coordination_number": 2.91, "oxygen_bond_angstrom": 1.555, "share_of_its_oxygens_on_Si": 0.33, "share_of_its_oxygens_on_Hf": 0.33}, "U": {"effective_coordination_number": 4.65, "oxygen_bond_angstrom": 2.017, "share_of_its_oxygens_on_Si": 0.43, "share_of_its_oxygens_on_Hf": 0.29}}, "Si_O_Si_bridges": 35, "oxygens_on_one_Si": 26, "O_O_bonds": 0}, "structure_from_the_learned_potentials": {"cell_angstrom": [10.5, 10.5, 30.0], "elements": "Si Si O O Si O O Si O Si Si Si O O O O Si Si O O O O Si O O O O O Si O Si O O O O O Si O Si O Si O O O O O O O O O Si O Si Si Si Si O Si O O O O O Si Si O O O O O O Si O Hf O Hf O O O O O O O O O Hf O Hf Hf O O O O O O Hf Hf O Hf Hf O O O O O O Hf Hf O Hf Hf Hf O O Hf O Hf O O Hf O Hf O O Hf Hf O Hf O O O O O O Hf O O O O Hf O Hf O O O O O U O O O O O O O U O O U O O Be O Be U U O U O O O O", "tags": "0110000100011010001011010101101001010110101110000001011100011110110101012221211111212112122112121111211222211121222122222222121122211122112211111111111111111111111111111111", "positions_angstrom": [[4.136, 7.156, 6.358], [9.179, 9.064, 12.838], [3.819, 3.99, 16.611], [8.192, 3.64, 8.677], [0.783, 10.255, 6.01], [3.46, 0.611, 9.042], [5.888, 6.121, 8.577], [4.938, 6.249, 11.744], [10.328, 5.417, 7.955], [1.398, 2.364, 6.504], [1.23, 7.497, 5.929], [7.258, 0.895, 16.016], [7.925, 5.365, 14.177], [1.045, 3.868, 6.08], [2.412, 4.299, 10.661], [9.166, 0.664, 8.875], [3.33, 0.616, 7.435], [4.938, 7.411, 8.974], [9.755, 8.73, 14.307], [4.761, 0.127, 6.896], [2.192, 8.922, 12.412], [0.273, 1.003, 14.533], [5.347, 4.935, 7.555], [2.637, 3.781, 13.621], [4.253, 4.158, 8.464], [9.996, 10.367, 12.269], [7.31, 9.97, 7.111], [0.92, 6.666, 10.199], [6.678, 6.442, 14.241], [4.71, 5.647, 6.239], [8.756, 3.82, 10.178], [0.608, 2.029, 7.885], [0.932, 1.259, 5.375], [1.09, 0.673, 10.089], [3.703, 7.352, 7.917], [5.009, 4.854, 10.931], [5.804, 9.42, 7.18], [4.13, 2.441, 10.619], [5.936, 8.817, 15.93], [8.168, 1.87, 6.73], [10.487, 1.513, 9.294], [9.794, 10.191, 6.607], [3.653, 0.776, 12.868], [7.528, 3.581, 11.19], [1.062, 6.247, 12.744], [0.265, 6.257, 5.486], [1.03, 7.616, 7.559], [5.348, 8.243, 6.112], [2.071, 10.156, 7.029], [5.714, 8.797, 8.683], [7.937, 3.423, 7.103], [10.017, 2.79, 10.218], [8.584, 0.428, 7.354], [10.389, 1.27, 12.994], [3.935, 3.953, 10.106], [9.846, 6.773, 10.796], [6.418, 3.913, 6.926], [10.377, 4.962, 6.393], [2.784, 7.264, 5.502], [4.634, 7.35, 10.564], [6.223, 10.321, 15.19], [9.434, 5.178, 10.892], [7.477, 6.73, 17.696], [0.256, 6.779, 8.724], [3.362, 3.465, 18.074], [6.914, 7.874, 15.007], [2.973, 2.084, 6.805], [9.331, 7.347, 9.337], [0.846, 8.879, 5.159], [10.317, 4.34, 13.931], [8.918, 4.305, 6.148], [8.631, 5.6, 17.802], [3.554, 0.325, 24.777], [10.174, 7.322, 23.313], [6.04, 2.073, 23.013], [8.781, 5.459, 20.708], [6.038, 5.572, 23.02], [8.65, 0.152, 16.264], [7.964, 4.457, 18.827], [7.454, 3.936, 21.203], [3.574, 0.058, 18.463], [4.633, 2.62, 18.767], [0.789, 9.071, 23.021], [5.396, 5.617, 19.333], [0.787, 5.573, 23.026], [2.904, 8.956, 17.233], [1.646, 7.601, 17.765], [2.261, 2.073, 24.405], [3.932, 4.741, 14.832], [8.803, 3.821, 24.782], [8.764, 2.078, 22.818], [9.648, 8.933, 19.123], [9.481, 0.329, 21.21], [3.516, 2.08, 22.821], [10.07, 1.85, 19.126], [10.174, 3.823, 23.31], [5.629, 0.495, 18.9], [6.675, 9.494, 19.908], [8.809, 2.201, 20.686], [6.135, 3.741, 19.727], [6.039, 9.072, 23.018], [2.597, 6.352, 15.101], [6.942, 1.771, 19.9], [3.515, 9.071, 22.824], [3.552, 3.822, 24.78], [8.761, 5.572, 22.825], [2.26, 5.571, 24.41], [0.617, 7.613, 19.435], [1.624, 9.522, 20.05], [8.529, 8.992, 20.693], [2.26, 9.071, 24.408], [10.439, 10.006, 15.686], [8.803, 0.325, 24.772], [8.801, 7.322, 24.783], [7.509, 9.071, 24.406], [9.945, 7.303, 21.232], [10.177, 0.323, 23.305], [6.362, 3.821, 24.831], [3.511, 5.572, 22.823], [7.511, 2.073, 24.402], [3.551, 7.322, 24.778], [4.927, 0.323, 23.307], [6.364, 0.324, 24.831], [1.111, 3.821, 24.837], [6.182, 7.539, 19.004], [7.509, 5.571, 24.408], [4.788, 7.396, 21.203], [3.725, 5.652, 20.584], [1.114, 0.324, 24.831], [1.111, 7.324, 24.841], [6.361, 7.323, 24.834], [4.416, 0.372, 21.063], [6.444, 1.298, 17.314], [9.812, 6.053, 18.912], [4.923, 3.822, 23.306], [8.763, 9.069, 22.823], [4.669, 3.864, 21.2], [2.26, 7.113, 20.63], [0.789, 2.074, 23.018], [4.924, 7.32, 23.307], [4.766, 10.139, 10.999], [3.472, 8.907, 20.613], [7.531, 7.116, 20.477], [10.002, 3.84, 21.183], [2.114, 2.463, 17.802], [3.743, 6.161, 12.83], [4.35, 8.485, 15.896], [1.396, 0.977, 19.026], [4.675, 8.671, 13.347], [7.606, 9.353, 12.704], [6.242, 9.102, 17.491], [2.21, 1.881, 20.543], [6.289, 6.542, 12.622], [1.104, 2.084, 12.29], [6.465, 1.336, 12.457], [3.027, 0.71, 11.035], [1.12, 10.324, 17.361], [2.886, 4.633, 19.091], [1.151, 4.308, 12.431], [5.492, 5.856, 15.129], [4.155, 8.139, 18.835], [3.523, 1.677, 21.294], [7.393, 2.198, 15.056], [9.29, 5.039, 14.947], [7.308, 3.184, 13.24], [5.658, 10.169, 12.864], [1.817, 9.026, 15.34], [2.461, 7.721, 13.783], [9.281, 5.138, 16.435], [9.049, 2.23, 12.912], [5.524, 3.717, 13.643], [9.437, 7.72, 11.97]]}, "structure_after_r2SCAN": {"cell_angstrom": [10.5, 10.5, 30.0], "elements": "Si Si O O Si O O Si O Si Si Si O O O O Si Si O O O O Si O O O O O Si O Si O O O O O Si O Si O Si O O O O O O O O O Si O Si Si Si Si O Si O O O O O Si Si O O O O O O Si O Hf O Hf O O O O O O O O O Hf O Hf Hf O O O O O O Hf Hf O Hf Hf O O O O O O Hf Hf O Hf Hf Hf O O Hf O Hf O O Hf O Hf O O Hf Hf O Hf O O O O O O Hf O O O O Hf O Hf O O O O O U O O O O O O O U O O U O O Be O Be U U O U O O O O", "tags": "0110000100011010001011010101101001010110101110000001011100011110110101012221211111212112122112121111211222211121222122222222121122211122112211111111111111111111111111111111", "positions_angstrom": [[4.136, 7.156, 6.358], [9.21, 8.99, 12.854], [3.848, 3.786, 16.563], [8.192, 3.64, 8.677], [0.783, 10.255, 6.01], [3.46, 0.611, 9.042], [5.888, 6.121, 8.577], [5.018, 6.161, 11.716], [10.328, 5.417, 7.955], [1.398, 2.364, 6.504], [1.23, 7.497, 5.929], [7.284, 0.706, 16.009], [7.992, 5.18, 14.155], [1.045, 3.868, 6.08], [2.409, 4.384, 10.587], [9.166, 0.664, 8.875], [3.33, 0.616, 7.435], [4.938, 7.411, 8.974], [9.782, 8.651, 14.315], [4.761, 0.127, 6.896], [2.259, 8.855, 12.434], [0.379, 0.886, 14.521], [5.347, 4.935, 7.555], [2.687, 3.748, 13.514], [4.253, 4.158, 8.464], [10.05, 10.272, 12.264], [7.31, 9.97, 7.111], [0.893, 6.669, 10.208], [6.748, 6.259, 14.208], [4.71, 5.647, 6.239], [8.77, 3.786, 10.171], [0.608, 2.029, 7.885], [0.932, 1.259, 5.375], [1.084, 0.605, 10.07], [3.703, 7.352, 7.917], [5.042, 4.762, 10.912], [5.804, 9.42, 7.18], [3.977, 2.422, 10.656], [6.014, 8.613, 15.89], [8.168, 1.87, 6.73], [10.497, 1.489, 9.285], [9.794, 10.191, 6.607], [3.731, 0.724, 12.863], [7.571, 3.488, 11.207], [1.164, 6.149, 12.743], [0.265, 6.257, 5.486], [1.03, 7.616, 7.559], [5.348, 8.243, 6.112], [2.071, 10.156, 7.029], [5.714, 8.797, 8.683], [7.937, 3.423, 7.103], [10.047, 2.77, 10.22], [8.584, 0.428, 7.354], [10.457, 1.166, 13.001], [3.911, 3.937, 10.089], [9.809, 6.748, 10.771], [6.418, 3.913, 6.926], [10.377, 4.962, 6.393], [2.784, 7.264, 5.502], [4.682, 7.287, 10.57], [6.291, 10.124, 15.159], [9.414, 5.151, 10.875], [7.609, 6.484, 17.672], [0.256, 6.779, 8.724], [3.447, 3.249, 18.057], [6.991, 7.684, 14.954], [2.973, 2.084, 6.805], [9.31, 7.336, 9.318], [0.846, 8.879, 5.159], [10.368, 4.222, 13.863], [8.918, 4.305, 6.148], [8.756, 5.348, 17.784], [3.69, 0.037, 24.761], [10.31, 7.035, 23.298], [6.176, 1.785, 22.997], [8.925, 5.184, 20.699], [6.173, 5.284, 23.005], [8.726, 0.057, 16.215], [8.086, 4.19, 18.772], [7.584, 3.672, 21.16], [3.654, -0.073, 18.354], [4.739, 2.439, 18.702], [0.924, 8.783, 23.005], [5.497, 5.37, 19.296], [0.922, 5.286, 23.011], [3.029, 8.764, 17.261], [1.797, 7.376, 17.735], [2.397, 1.786, 24.389], [3.958, 4.607, 14.832], [8.938, 3.534, 24.766], [8.899, 1.79, 22.802], [9.796, 8.653, 19.094], [9.633, 0.054, 21.174], [3.652, 1.792, 22.805], [10.171, 1.584, 19.092], [10.309, 3.535, 23.294], [5.725, 0.213, 18.938], [6.844, 9.227, 19.872], [8.917, 1.929, 20.681], [6.268, 3.487, 19.674], [6.174, 8.784, 23.002], [2.708, 6.244, 15.113], [7.047, 1.51, 19.87], [3.65, 8.783, 22.809], [3.688, 3.534, 24.764], [8.896, 5.284, 22.809], [2.396, 5.284, 24.394], [0.756, 7.332, 19.405], [1.794, 9.248, 19.971], [8.685, 8.714, 20.676], [2.395, 8.783, 24.393], [10.508, 9.897, 15.688], [8.938, 0.038, 24.756], [8.937, 7.035, 24.768], [7.645, 8.783, 24.39], [10.092, 7.027, 21.198], [10.313, 0.035, 23.289], [6.497, 3.534, 24.815], [3.647, 5.284, 22.808], [7.646, 1.786, 24.386], [3.687, 7.034, 24.762], [5.062, 0.036, 23.291], [6.499, 0.037, 24.815], [1.247, 3.533, 24.821], [6.32, 7.273, 18.996], [7.644, 5.284, 24.392], [4.925, 7.099, 21.168], [3.856, 5.355, 20.589], [1.25, 0.036, 24.816], [1.247, 7.037, 24.825], [6.496, 7.035, 24.818], [4.552, 0.109, 21.001], [6.495, 1.064, 17.321], [9.949, 5.783, 18.875], [5.059, 3.534, 23.29], [8.899, 8.781, 22.807], [4.807, 3.578, 21.162], [2.402, 6.845, 20.609], [0.925, 1.787, 23.002], [5.059, 7.033, 23.292], [4.68, 10.012, 10.985], [3.576, 8.594, 20.674], [7.671, 6.842, 20.445], [10.128, 3.554, 21.144], [2.191, 2.242, 17.807], [3.849, 6.099, 12.83], [4.416, 8.323, 15.818], [1.496, 0.733, 19.023], [4.82, 8.553, 13.278], [7.637, 9.317, 12.708], [6.355, 8.839, 17.437], [2.368, 1.644, 20.502], [6.388, 6.374, 12.584], [1.147, 1.994, 12.264], [6.475, 1.26, 12.346], [3.005, 0.616, 11.035], [1.206, 10.09, 17.333], [2.976, 4.42, 19.068], [1.17, 4.244, 12.359], [5.562, 5.661, 15.093], [4.313, 8.033, 18.837], [3.666, 1.412, 21.281], [7.344, 2.001, 14.997], [9.363, 4.878, 14.92], [7.352, 3.049, 13.237], [5.695, 10.113, 12.841], [1.883, 8.877, 15.278], [2.602, 7.639, 13.796], [9.397, 4.912, 16.396], [9.093, 2.098, 12.926], [5.568, 3.56, 13.584], [9.431, 7.633, 11.997]]}, "run_times": ["melt and quench of 2 cells with the learned potential PET-MAD, 64 runs (172 atoms): 2,895 to 4,950 s each on 4 vCPUs (AMD EPYC, Intel Xeon).", "r²SCAN relaxation, 128 runs (172 atoms): 465 to 4,455 s each on 16 vCPUs (AMD EPYC, Intel Xeon).", "HSE06 single point, 4 runs (172 atoms): 569 to 924 s each on 16 vCPUs (AMD EPYC)."]}